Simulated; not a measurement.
{"formula": "NiSi3P3", "space_group": "P2_1", "property": "relaxed structure and formation energy", "method": {"name": "r²SCAN", "program": "dft", "known_error": "On compounds other than oxides and halides in our tests, it missed measured formation enthalpies by 0.06 eV per atom and volumes by 1.6% on average. Its competing phases and elements may have used any of our builds. Put on one zero, their energies agreed within 0.13 meV per atom in nine of ten, but about one magnetic run in fifty ended in another state."}, "notes": ["A learned potential took the relaxation's first steps, and DFT finished it. No distortion of lower symmetry was looked for, except any that an order of spins or orbitals brings, so the crystal may be unstable against one.", "The hull is built from a list of measured and predicted phases of these elements, in the same method. Most of those were relaxed by a learned potential and then loosely by DFT, which in a few left the potential's cell as it was.", "In our tests the cohesive energies of 22 transition metals missed by 0.4 eV per atom on average, and a compound carries its elements' errors in proportion.", "The states at the Fermi level are averaged over about 0.1 eV.", "A label such as Ni1 counts that element's sites, in the structure's order.", "The formation energy is relative to ferromagnetic fcc Ni, diamond Si and black P (measured enthalpies usually start from red P or else from white P, which lies higher).", "Our list of phases has no other structure of this formula, so none was compared."], "structure": {"cell": {"a": 5.89, "b": 5.874, "c": 12.852, "beta": 90.16}, "sites": [["Ni", "2a", 0.0014, 0, 0.3776], ["Ni", "2a", 0.4828, 0.0605, 0.8836], ["Si", "2a", 0.0628, 0.5094, 0.9298], ["Si", "2a", 0.0915, 0.3738, 0.4533], ["Si", "2a", 0.1679, 0.4855, 0.1818], ["Si", "2a", 0.3582, 0.9632, 0.4302], ["Si", "2a", 0.3743, 0.9665, 0.7196], ["Si", "2a", 0.4711, 0.9319, 0.1737], ["P", "2a", 0.027, 0.1157, 0.6763], ["P", "2a", 0.1183, 0.1229, 0.9257], ["P", "2a", 0.1298, 0.0991, 0.2149], ["P", "2a", 0.3565, 0.5814, 0.6795], ["P", "2a", 0.4052, 0.6737, 0.9503], ["P", "2a", 0.4396, 0.5706, 0.4279]], "relaxed_in": "r²SCAN", "before_relaxation": {"source": "a guess, made by putting other elements into another crystal's structure, and relaxing or resizing it with learned potentials", "space_group": "P2_1", "cell": {"a": 5.967, "b": 5.769, "c": 12.88, "beta": 90.16}, "sites": [["Ni", "2a", 0.0042, 0, 0.3766], ["Ni", "2a", 0.4774, 0.0695, 0.8829], ["Si", "2a", 0.0619, 0.5351, 0.9298], ["Si", "2a", 0.0938, 0.3751, 0.454], ["Si", "2a", 0.1743, 0.507, 0.1831], ["Si", "2a", 0.3594, 0.9645, 0.4289], ["Si", "2a", 0.3718, 0.9689, 0.7192], ["Si", "2a", 0.4677, 0.9428, 0.173], ["P", "2a", 0.0264, 0.1182, 0.6737], ["P", "2a", 0.1125, 0.1462, 0.9241], ["P", "2a", 0.1312, 0.1167, 0.2144], ["P", "2a", 0.357, 0.5812, 0.6797], ["P", "2a", 0.4079, 0.6902, 0.9489], ["P", "2a", 0.4424, 0.5696, 0.428]]}}, "values": {"formation_energy_eV_per_atom": -0.218, "energy_above_hull_meV_per_atom": 76, "cohesive_energy_eV_per_atom": 4.33, "band_gap_eV": 0.0, "states_at_fermi_level_per_eV_per_atom": 0.33, "unenhanced_sommerfeld_coefficient_mJ_per_K2_per_mol_of_atoms": 0.78, "density_g_per_cm3": 3.52, "volume_Å3_per_atom": 15.88, "magnetic_order": "none", "dimensions_of_bonding": 3, "is_polar": true, "nearest_neighbours_Å": {"Ni–Si": 2.22, "Si–P": 2.24, "Ni–P": 2.25}, "neighbours": {"Ni1": "3 Si (1 at 2.22, 1 at 2.36 and 1 at 2.46 Å) and 3 P (1 at 2.28, 1 at 2.30 and 1 at 2.37 Å)", "Ni2": "3 P (1 at 2.25, 1 at 2.33 and 1 at 2.47 Å) and 3 Si (2 at 2.27 and 1 at 2.32 Å)", "Si1": "4 P (1 at 2.24, 2 at 2.25 and 1 at 2.29 Å) [SiP₄ tetrahedron, angles 102 to 117°]", "Si2": "2 P at 2.30 and 2.38 Å and 2 Ni at 2.36 and 2.46 Å [1 more P at 3.27 Å]", "Si3, Si4, Si5 and Si6": "1 Ni at 2.22 to 2.32 Å and 3 P at 2.26 to 2.36 Å [SiP₃, with angles of 90 to 112°]", "P1, P2 and P3": "3 Si at 2.24 to 2.32 Å and 1 Ni at 2.25 to 2.37 Å", "P4": "1 Ni at 2.28 Å and 3 Si (1 at 2.30, 1 at 2.31 and 1 at 2.32 Å)", "P5": "2 Si at 2.25 and 2.26 Å and 2 Ni at 2.33 and 2.47 Å", "P6": "4 Si at 2.26 to 2.38 Å"}, "shortest_distances_of_other_pairs_Å": {"Si–Si": 2.89}, "lowest_mixture_of_other_formulas": [{"formula": "NiSi3P4", "space_group": "I-42m", "share_of_atoms": 0.762, "formation_energy_eV_per_atom": -0.297, "structure_is_from": "the Materials Project"}, {"formula": "NiSi2", "space_group": "Fm-3m", "share_of_atoms": 0.143, "formation_energy_eV_per_atom": -0.351, "structure_is_from": "the Materials Project"}, {"formula": "SiP", "space_group": "Cmc2_1", "share_of_atoms": 0.095, "formation_energy_eV_per_atom": -0.182, "structure_is_from": "the Materials Project"}], "energy_above_that_mixture_meV_per_atom": 76}, "notes_on_the_results": {"notes": ["Through its 3 P, Ni1 shares corners with 9 Si. Through its 3 P, Ni2 shares corners with 2 Ni (Ni–P–Ni 122°) and 7 Si. Through its 2 to 4 P, each Si shares corners with 1 to 5 Ni and 5 to 8 Si (Si–P–Si 86 to 114°).", "The relaxed crystal is itself among the listed phases, one built by analogy with a form of CoSi₃P₃.", "No lower state came from starting with parallel or opposed spins. The first, coarse run had moments, which died in the relaxation.", "Its Fermi level lies about 0.5 eV above a gap of about 1.0 eV, with 4 electrons between them for every 28 atoms."]}, "run_times": {"relaxation_and_ground_state": ["The learned potential PET-OMat, first guess at the structure, which DFT may not use (28 atoms): 13 s on 4 vCPUs (AMD EPYC).", "r²SCAN single point, 11 runs: from 13 s (28 atoms, 72 k-points, light settings) to 45 s (56 atoms, 40 k-points, spin-polarised, light settings) on 16 vCPUs (AMD EPYC), summing to 5.3 min.", "r²SCAN relaxation, 2 runs (28 atoms, 100 k-points, spin-polarised, 7 steps): 89 s to 1.7 min each on 16 vCPUs (AMD EPYC).", "r²SCAN single point with band energies (28 atoms, 100 k-points, bands at 176 k-points): 65 s on 16 vCPUs (AMD EPYC).", "Together these used 2.6 vCPU-hours."]}}